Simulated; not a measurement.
{"formula": "Ba2BiCu4O8", "space_group": "Cmmm", "property": "magnetic ground state among collinear orders", "method": {"name": "r²SCAN+U (U = 3 eV on Cu)", "program": "dft", "known_error": "It can choose the wrong order, or give one to a crystal that really has none, and on three antiferromagnets of divalent Cu in our tests, r²SCAN with a U made the strongest coupling 1.3 to 1.9 times the measured one. Its competing phases and elements may have used any of our builds. Put on one zero, their energies agreed within 0.13 meV per atom in nine of ten, but about one magnetic run in fifty ended in another state."}, "notes": ["The moments are spins alone, and a site's is that within a sphere whose radius is about 0.4 of its atom's shortest bond.", "A label such as Cu1 counts that element's sites, in the structure's order.", "The values with spin–orbit coupling rest on a further run, with no atom moved and the spins started along c. All the others leave it out."], "caution": "Some of these results are doubtful; see the notes after them.", "values": {"magnetic_order": "antiferromagnetic", "kind_of_order_is_decided_in_this_method": true, "net_moment_μB_per_formula_unit": 0.0, "site_moments_μB": {"Cu1": [0.15, -0.15], "Cu2": [0.6, -0.6]}, "with_spin_orbit": {"sizes_of_spin_moments_μB": {"Cu": {"from": 0.15, "to": 0.6}}}, "without_it_on_the_same_k_points": {"sizes_of_spin_moments_μB": {"Cu": {"from": 0.15, "to": 0.6}}}, "list_of_orders": [{"order": "spins opposed in half of the Cu1–Cu1 pairs at 2.80 Å, all of the Cu2–Cu2 pairs at 3.62 Å, all of the bridged Cu1–Cu1 pairs at 3.89 Å, all of the Cu2–Cu2 pairs at 3.89 Å and all of the Cu1–Cu2 pairs at 4.05 Å", "energy_meV_per_magnetic_atom": -120}, {"order": "the ground state's order (spins opposed in all of the Cu2–Cu2 pairs at 3.62 Å and all at 3.89 Å)", "energy_meV_per_magnetic_atom": -114}, {"order": "spins opposed in half of the Cu1–Cu1 pairs at 2.80 Å, none of the Cu2–Cu2 pairs at 3.62 Å, all of the bridged Cu1–Cu1 pairs at 3.89 Å, all of the Cu2–Cu2 pairs at 3.89 Å and all of the Cu1–Cu2 pairs at 4.05 Å", "energy_meV_per_magnetic_atom": -114}, {"order": "parallel spins", "energy_meV_per_magnetic_atom": 0}]}, "structure": {"cell": {"a": 3.891, "b": 27.367, "c": 3.909}, "sites": [["Ba", "4i", 0, 0.1362, 0], ["Bi", "2a", 0, 0, 0], ["Cu", "4j", 0, 0.2864, 0.5], ["Cu", "4j", 0, 0.4358, 0.5], ["O", "4i", 0, 0.4433, 0], ["O", "4j", 0, 0.056, 0.5], ["O", "4j", 0, 0.218, 0.5], ["O", "4j", 0, 0.3528, 0.5]], "relaxed_in": "r²SCAN+U (U = 3 eV on Cu)", "starting_structure": "a calculated one, made by putting other elements into a structure from the Materials Project or the Crystallography Open Database and relaxing it with the learned potential PET-OMat"}, "ground_state": {"method": "r²SCAN+U", "program": "dft", "energy_above_hull_meV_per_atom": 59}, "notes_on_the_results": {"notes": ["By their coarse meshes of k-points, the list's energies can be several meV off.", "Spins are opposed in all of the Cu2–Cu2 pairs at 3.51 Å and in all at 3.89 Å. The pairs that O bridges at over 140° are Cu–O–Cu at 3.89 Å (167°) and 3.91 Å (168°), all opposed.", "This is the lowest state found from 27 collinear starts. The list's distances and energies, per magnetic atom, are from rougher runs with fewer k-points, on the structure relaxed from parallel spins. With the two compared states relaxed and with the full k-points, this state lies 135 meV per magnetic atom below parallel spins. The order that is lowest in the list has no final run to set against this one, so the pattern of the opposed spins is in doubt. The list leaves out further states, from −55 up. The atoms that count as magnetic here are half of the Cu.", "The electrons with a U may settle in several states, and this is the lowest that a search found in this cell.", "The crystal comes out as a metal with its U, which suits insulators: a U favours moments, and an order of charges or orbitals that would open a gap can be missed."]}}